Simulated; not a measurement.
{"formula": "Ti3AlC2", "space_group": "P6_3/mmc", "property": "Bader charges", "method": {"name": "r²SCAN, with Bader's analysis of the density", "program": "our DFT code", "known_error": "In our tests on over 100 crystals, our DFT code's and VASP's mean charges of an element differed by 0.01 e in the median, and by about 0.3 e at most, in perchlorates, where our DFT code's match a calculation with all the electrons."}, "notes": ["Sites are numbered by element in the order of the structure's list, and are given only where an element's atoms differ by 0.05 e or more.", "A Bader charge is not an oxidation state: in a salt it's usually smaller, and in an alloy it also counts how the atoms share the space.", "Our own script averages the atoms' charges, and gives any maximum of the density on a bond between two like atoms of a non-metal or metalloid to those atoms.", "Electrons between the atoms, as in an electride, count as an atom's unless the density has a maximum there."], "values": {"mean_charges_e": {"Ti": 1.57, "Al": -0.8, "C": -1.95}, "charges_of_unlike_sites_e": {"Ti1": 1.75, "Ti2": 1.48}, "mean_basin_volumes_Å3": {"Ti": 9.2, "Al": 22.6, "C": 12.8}}, "structure": {"cell": {"a": 3.069, "c": 18.631}, "sites": [["Ti", "2a", 0, 0, 0], ["Ti", "4f", "1/3", "2/3", 0.1271], ["Al", "2b", 0, 0, 0.25], ["C", "4f", "1/3", "2/3", 0.5694]], "relaxed_in": "r²SCAN", "starting_structure": "a calculated one from the Materials Project"}, "ground_state": {"method": "r²SCAN", "program": "our DFT code", "energy_above_hull_meV_per_atom": 0, "magnetic_order": "none"}, "run_times": {"this_property": ["Our DFT code, r²SCAN single point with Bader charges (12 atoms, 768 k-points): 9 s on 4 vCPUs (AMD EPYC)."]}}